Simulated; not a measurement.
{"material": "amorphous SiO₂/largely crystalline HfO₂ with an oxide layer of 75% Al and 25% Ac", "family": "dipole layers between amorphous silica and largely crystalline hafnia", "design": {"dopant": "Ac", "codopant": "Al", "share": 75}, "added_cations_1e14_per_cm2": {"Ac": 1.81, "Al": 5.44}, "method": "Learned potentials made this structure. NEP89 quenched the two films, and PET-MAD relaxed them, and then, with every mass set to 25 u, melted the middle of the stack at 5000 K, held it at 3200 K for 4.5 ps, cooled it to 1400 K in 9 ps and then to 100 K, and relaxed it. r²SCAN at 500 eV (PAW, Γ point, dipole correction) then relaxed it for up to 12 steps, towards 0.12 eV/Å. Atoms tagged 0 stayed where the potentials put them, and those tagged 2 moved as one body. The undoped stacks' and crystalline oxides' values were calculated beforehand in the DFT code, with the same PAW files. A threshold shift is the vacuum step of a blank, which is the same stack with a layer of HfO₂, less this stack's.", "check_against_measurements": "This method missed its check: for six elements, differences between mean shifts were 0.32 V off, where 0.25 was allowed and predicting no change gives 0.44. That supports a large change's direction, and not its size. The other quantities are unchecked. No measured shift was compared for Ac. Measured with Al alone, in other stacks: +40 mV for each 10¹⁴/cm² (Suarez-Segovia et al., IEEE Electron Device Letters), and +0.12 V for 0.56 nm of its oxide (Zheng et al., IEEE Transactions on Electron Devices, 2022).", "limits": "There is no silicon channel, gate metal or fixed charge, and the layer was put at the interface by hand. The potentials have no explicit long-range electrostatics. PET-MAD's energies favour large dipoles more than r²SCAN's do, so it probably exaggerates differences between layers. The slab's free faces can set its gap. The melt's height is fixed by an assumed volume for each oxide, which the added thickness mostly repeats.", "note": "This is one small glass. Its step scatters from glass to glass by 0.6 to 1.2 V, depending on the layer, so only the mean of many is a prediction. A state's shares are as the DFT code divides it among the atoms, and another division would give other shares.", "zero_of_the_shifts": "The blank only adds HfO₂ to HfO₂, which should shift nothing, yet its vacuum step lies 0.26 ± 0.05 V from that of the stack with no layer, for an unknown cause. So the zero of these shifts is unsure by about that much, and those from the blank were mostly more negative than the measured ones. This layer's mean shift is negative from the blank and positive from the stack with no layer, so the calculation doesn't show which way it moves a threshold.", "threshold_shift_of_all_cells_V": {"mean": -0.082, "standard_error": 0.082, "cells": 128, "mean_from_the_stack_with_no_layer": 0.183}, "r2SCAN": {"vacuum_step_hafnia_less_silica_eV": -1.924, "slab_gap_eV": 2.847, "highest_filled_state_shares": {"O": 0.95, "Si": 0.05, "Hf": 0.0, "Al": 0.0, "Ac": 0.0}, "lowest_empty_state_shares": {"O": 0.4, "Si": 0.0, "Hf": 0.6, "Al": 0.0, "Ac": 0.0}, "threshold_shift_V": 1.039, "largest_force_left_eV_per_angstrom": 0.074, "dopants": {"Ac": {"effective_coordination_number": 4.42, "oxygen_bond_angstrom": 2.492, "share_of_its_oxygens_on_Si": 0.58, "share_of_its_oxygens_on_Hf": 0.5}, "Al": {"effective_coordination_number": 4.6, "oxygen_bond_angstrom": 1.828, "share_of_its_oxygens_on_Si": 0.36, "share_of_its_oxygens_on_Hf": 0.68}}, "Si_O_Si_bridges": 40, "oxygens_on_one_Si": 15, "O_O_bonds": 0}, "structure_from_the_learned_potentials": {"cell_angstrom": [10.5, 10.5, 29.0], "elements": "O Si O O O O Si O O O Si O O Si O O Si Si Si O O Si O O O Si Si O Si O O O Si O O Si Si O O Si O Si O Si O O O O Si Si O O Si O O Si O O Si O O O O O O O Si O O O Si O O O Hf O O O O O Hf O O Hf O O Hf O O O Hf O O O Hf O O O Hf O Hf O O O O O O O O O O O Hf O O Hf Hf Hf O O Hf O O Hf Hf Hf Hf Hf Hf Hf O O O Hf Hf Hf O O O O O O Hf O O O O O O Al Al O Ac O Al O O Al O Ac O Al O Al", "tags": "01001000101100110111010010110011010010011000100000010010000101110110111111221222111211221221211221211122211212222211212222212122211111112111121211111111111111111111", "positions_angstrom": [[7.891, 5.193, 6.524], [9.219, 1.776, 10.658], [6.822, 0.282, 8.254], [1.609, 0.13, 8.204], [2.143, 1.139, 10.354], [0.536, 1.276, 6.082], [8.693, 3.921, 7.188], [8.406, 7.182, 8.225], [8.389, 8.411, 14.78], [0.491, 7.145, 8.117], [8.824, 4.652, 10.359], [7.748, 1.842, 10.051], [2.058, 3.404, 5.574], [9.74, 7.282, 9.164], [9.667, 6.071, 10.287], [7.078, 9.175, 10.268], [4.563, 2.6, 8.462], [6.872, 4.416, 12.797], [1.577, 8.667, 14.164], [7.5, 4.872, 11.318], [5.439, 8.671, 7.957], [9.338, 7.971, 13.465], [3.94, 5.146, 5.435], [1.858, 6.798, 5.844], [1.458, 9.892, 15.279], [4.308, 0.776, 6.134], [9.46, 5.087, 14.412], [9.605, 6.396, 13.421], [6.03, 9.64, 9.107], [7.02, 7.79, 6.051], [5.612, 7.661, 15.188], [4.119, 0.994, 12.241], [7.302, 1.797, 8.52], [8.352, 8.406, 12.245], [4.41, 7.724, 5.689], [0.564, 7.515, 6.521], [8.589, 9.358, 10.959], [9.622, 7.086, 5.893], [4.414, 2.258, 5.385], [3.765, 1.046, 10.67], [9.104, 0.341, 11.474], [1.221, 1.483, 9.006], [6.127, 2.892, 8.56], [3.434, 6.524, 6.171], [6.201, 2.954, 12.738], [3.928, 3.719, 7.508], [5.436, 10.142, 5.776], [4.317, 1.161, 7.725], [8.194, 6.815, 6.645], [3.628, 3.622, 5.919], [8.135, 2.38, 7.236], [5.768, 5.541, 13.389], [0.884, 2.815, 6.503], [3.536, 6.479, 7.781], [10.192, 1.467, 9.42], [1.424, 10.497, 6.582], [8.848, 4.271, 8.749], [2.868, 0.084, 5.846], [5.616, 8.594, 6.34], [9.546, 3.312, 11.126], [0.703, 9.109, 6.264], [8.109, 4.359, 13.859], [2.937, 8.669, 13.3], [4.754, 10.286, 10.041], [10.112, 3.799, 6.415], [4.142, 2.478, 10.002], [4.726, 6.603, 8.904], [1.507, 2.741, 8.019], [6.007, 5.818, 8.639], [9.688, 8.707, 9.959], [4.558, 1.364, 16.324], [4.392, 7.348, 10.273], [6.54, 9.593, 16.698], [8.247, 0.578, 18.218], [10.139, 0.677, 22.086], [8.392, 10.06, 21.799], [8.337, 6.074, 18.109], [6.64, 9.738, 23.61], [8.39, 7.337, 21.606], [8.387, 2.087, 21.599], [10.027, 4.706, 18.049], [1.246, 8.745, 18.017], [0.13, 4.005, 14.504], [4.888, 8.591, 23.188], [10.274, 6.018, 19.753], [1.368, 7.262, 14.943], [1.388, 8.593, 23.191], [1.388, 4.814, 21.801], [3.384, 2.504, 16.224], [4.888, 10.061, 21.796], [8.388, 3.338, 23.185], [6.628, 3.418, 19.716], [8.389, 4.812, 21.799], [1.566, 5.912, 17.633], [8.404, 7.524, 19.535], [3.14, 2.046, 23.555], [3.143, 7.297, 23.564], [6.944, 8.849, 19.638], [6.639, 5.926, 22.09], [10.16, 0.826, 19.947], [7.371, 10.314, 15.004], [2.818, 3.435, 19.244], [4.886, 4.813, 21.8], [6.635, 7.298, 23.558], [6.638, 2.046, 23.553], [4.806, 4.094, 18.077], [0.958, 3.372, 17.293], [4.885, 7.338, 21.604], [5.602, 1.39, 15.057], [4.886, 2.087, 21.599], [10.135, 2.045, 23.558], [1.388, 10.062, 21.798], [3.138, 0.677, 22.084], [1.385, 7.34, 21.609], [8.894, 0.909, 15.213], [8.31, 2.212, 19.446], [8.39, 8.59, 23.19], [2.93, 4.15, 17.331], [3.137, 9.739, 23.611], [1.385, 2.089, 21.601], [4.887, 3.338, 23.185], [10.14, 9.737, 23.614], [10.136, 7.295, 23.567], [1.331, 7.307, 19.405], [10.138, 5.928, 22.093], [1.374, 2.014, 19.37], [1.387, 3.34, 23.187], [6.64, 0.675, 22.083], [3.137, 5.928, 22.092], [7.704, 7.151, 16.376], [8.316, 3.573, 17.832], [10.163, 3.316, 19.527], [6.455, 0.946, 19.966], [6.65, 4.858, 18.233], [5.119, 7.706, 19.533], [4.798, 2.389, 19.501], [6.638, 4.486, 23.613], [6.604, 6.177, 19.968], [4.801, 9.365, 18.518], [1.134, 0.68, 17.691], [5.85, 7.128, 17.718], [10.138, 4.485, 23.615], [10.017, 9.941, 18.405], [3.136, 4.486, 23.615], [0.177, 8.855, 13.306], [8.817, 8.434, 17.632], [3.272, 8.116, 16.735], [3.228, 6.792, 19.801], [6.594, 5.327, 16.162], [6.478, 10.306, 18.519], [5.294, 5.878, 15.108], [9.254, 5.784, 15.897], [0.496, 1.859, 15.355], [3.639, 5.514, 15.84], [5.53, 1.437, 13.21], [5.386, 1.439, 17.746], [6.43, 10.369, 13.228], [4.974, 8.623, 16.739], [3.844, 10.42, 16.334], [5.032, 8.307, 12.377], [10.109, 8.612, 19.906], [2.284, 9.696, 16.871], [3.141, 1.042, 19.945], [2.372, 6.745, 16.208]]}, "structure_after_r2SCAN": {"cell_angstrom": [10.5, 10.5, 29.0], "elements": "O Si O O O O Si O O O Si O O Si O O Si Si Si O O Si O O O Si Si O Si O O O Si O O Si Si O O Si O Si O Si O O O O Si Si O O Si O O Si O O Si O O O O O O O Si O O O Si O O O Hf O O O O O Hf O O Hf O O Hf O O O Hf O O O Hf O O O Hf O Hf O O O O O O O O O O O Hf O O Hf Hf Hf O O Hf O O Hf Hf Hf Hf Hf Hf Hf O O O Hf Hf Hf O O O O O O Hf O O O O O O Al Al O Ac O Al O O Al O Ac O Al O Al", "tags": "01001000101100110111010010110011010010011000100000010010000101110110111111221222111211221221211221211122211212222211212222212122211111112111121211111111111111111111", "positions_angstrom": [[7.891, 5.193, 6.524], [9.234, 1.769, 10.634], [6.822, 0.282, 8.254], [1.609, 0.13, 8.204], [2.135, 1.138, 10.368], [0.536, 1.276, 6.082], [8.693, 3.921, 7.188], [8.406, 7.182, 8.225], [8.615, 8.286, 14.589], [0.491, 7.145, 8.117], [8.905, 4.643, 10.328], [7.761, 1.843, 10.046], [2.058, 3.404, 5.574], [9.74, 7.282, 9.164], [9.729, 6.07, 10.272], [7.098, 9.166, 10.242], [4.563, 2.6, 8.462], [6.979, 4.296, 12.657], [1.741, 8.486, 13.912], [7.552, 4.846, 11.208], [5.439, 8.671, 7.957], [9.497, 7.819, 13.254], [3.94, 5.146, 5.435], [1.858, 6.798, 5.844], [1.638, 9.701, 15.036], [4.308, 0.776, 6.134], [9.62, 4.925, 14.184], [9.718, 6.241, 13.192], [6.03, 9.64, 9.107], [7.02, 7.79, 6.051], [5.816, 7.526, 14.948], [4.148, 1.006, 12.234], [7.302, 1.797, 8.52], [8.443, 8.303, 12.113], [4.41, 7.724, 5.689], [0.564, 7.515, 6.521], [8.615, 9.358, 10.902], [9.622, 7.086, 5.893], [4.414, 2.258, 5.385], [3.769, 1.028, 10.666], [9.137, 0.33, 11.453], [1.221, 1.483, 9.006], [6.127, 2.892, 8.56], [3.434, 6.524, 6.171], [6.35, 2.828, 12.547], [3.928, 3.719, 7.508], [5.436, 10.142, 5.776], [4.317, 1.161, 7.725], [8.194, 6.815, 6.645], [3.628, 3.622, 5.919], [8.135, 2.38, 7.236], [5.874, 5.396, 13.225], [0.884, 2.815, 6.503], [3.536, 6.479, 7.781], [10.183, 1.452, 9.383], [1.424, 10.497, 6.582], [8.848, 4.271, 8.749], [2.868, 0.084, 5.846], [5.616, 8.594, 6.34], [9.612, 3.295, 11.099], [0.703, 9.109, 6.264], [8.235, 4.224, 13.692], [3.096, 8.534, 13.078], [4.767, 10.29, 10.028], [10.112, 3.799, 6.415], [4.128, 2.468, 9.995], [4.773, 6.557, 8.839], [1.507, 2.741, 8.019], [6.045, 5.789, 8.513], [9.711, 8.743, 9.885], [4.778, 1.202, 16.076], [4.472, 7.291, 10.208], [6.773, 9.455, 16.438], [8.47, 0.416, 17.945], [10.373, 0.538, 21.783], [8.625, 9.922, 21.496], [8.55, 5.924, 17.853], [6.873, 9.6, 23.308], [8.624, 7.198, 21.304], [8.62, 1.948, 21.297], [10.237, 4.556, 17.754], [1.47, 8.578, 17.732], [0.304, 3.863, 14.218], [5.122, 8.452, 22.886], [10.493, 5.872, 19.467], [1.538, 7.081, 14.694], [1.622, 8.454, 22.889], [1.621, 4.676, 21.499], [3.592, 2.326, 15.979], [5.122, 9.923, 21.494], [8.622, 3.199, 22.883], [6.85, 3.266, 19.444], [8.623, 4.673, 21.497], [1.767, 5.758, 17.368], [8.629, 7.39, 19.248], [3.373, 1.907, 23.253], [3.377, 7.158, 23.261], [7.159, 8.704, 19.358], [6.872, 5.787, 21.788], [10.408, 0.681, 19.639], [7.612, 10.232, 14.766], [3.048, 3.298, 18.98], [5.12, 4.675, 21.498], [6.869, 7.159, 23.256], [6.871, 1.907, 23.251], [5.03, 3.921, 17.791], [1.196, 3.2, 17.042], [5.118, 7.2, 21.301], [5.858, 1.293, 14.861], [5.12, 1.949, 21.297], [10.369, 1.906, 23.256], [1.622, 9.924, 21.496], [3.372, 0.538, 21.782], [1.619, 7.202, 21.307], [9.18, 0.756, 14.93], [8.526, 2.063, 19.145], [8.624, 8.452, 22.887], [3.146, 3.997, 17.064], [3.371, 9.6, 23.309], [1.619, 1.951, 21.299], [5.121, 3.199, 22.883], [10.374, 9.598, 23.312], [10.37, 7.156, 23.265], [1.55, 7.148, 19.113], [10.372, 5.789, 21.791], [1.593, 1.879, 19.049], [1.62, 3.202, 22.885], [6.874, 0.536, 21.781], [3.371, 5.79, 21.79], [7.914, 7.022, 16.131], [8.523, 3.425, 17.554], [10.374, 3.17, 19.234], [6.689, 0.797, 19.679], [6.87, 4.699, 17.962], [5.333, 7.558, 19.236], [5.012, 2.251, 19.218], [6.871, 4.348, 23.311], [6.819, 6.037, 19.68], [5.01, 9.223, 18.24], [1.394, 0.513, 17.394], [6.078, 6.998, 17.441], [10.371, 4.347, 23.313], [10.258, 9.794, 18.108], [3.37, 4.348, 23.313], [0.349, 8.665, 13.041], [9.045, 8.285, 17.366], [3.491, 7.954, 16.458], [3.45, 6.621, 19.512], [6.798, 5.187, 15.92], [6.697, 10.153, 18.241], [5.472, 5.75, 14.921], [9.47, 5.618, 15.673], [0.852, 1.704, 14.973], [3.827, 5.364, 15.596], [5.69, 1.322, 13.032], [5.594, 1.266, 17.496], [6.624, 10.288, 13.017], [5.183, 8.509, 16.458], [4.091, 10.24, 16.023], [5.235, 8.113, 12.276], [10.34, 8.474, 19.62], [2.51, 9.537, 16.594], [3.359, 0.903, 19.648], [2.562, 6.596, 15.951]]}, "run_times": ["melt and quench of 2 cells with the learned potential PET-MAD, 64 runs (164 atoms): 2,962 to 7,570 s each on 4 vCPUs (AMD EPYC).", "r²SCAN relaxation, 128 runs (164 atoms): 256 to 1,338 s each on 16 vCPUs (AMD EPYC, Intel Xeon).", "HSE06 single point, 4 runs (164 atoms): 573 to 1,251 s each on 16 vCPUs (AMD EPYC, Intel Xeon)."]}